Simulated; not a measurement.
{"material": "Al₀.₃₁₂₅Ga₀.₆₈₇₅N/Al₀.₈₁₂₅Ga₀.₁₈₇₅N on Al₀.₈₁₂₅Ga₀.₁₈₇₅N(0001)", "family": "junctions of wurtzite nitrides and oxides", "design": {"substrate": "Al0.8125Ga0.1875N", "face": "0001", "first": "Al0.3125Ga0.6875N", "second": "Al0.8125Ga0.1875N"}, "junction": "Al₀.₃₁₂₅Ga₀.₆₈₇₅N/Al₀.₈₁₂₅Ga₀.₁₈₇₅N on Al₀.₈₁₂₅Ga₀.₁₈₇₅N(0001)", "substrate": "Al0.8125Ga0.1875N", "face": "0001", "method": "VASP. Each layer is strained to the substrate's lattice and relaxed in r²SCAN+rVV10. Its band edges are HSE06's, plus the shift that spin–orbit coupling gives the valence edge in r²SCAN. A superlattice of the two, relaxed in r²SCAN, lines them up. An alloy's conduction edge is the centre of its lowest unfolded valley.", "check_against_measurements": {"summary": "Against ten measured wurtzite junctions, all with GaN or ZnO as one side, changes in the barrier for holes were worse than predicting none. That comes from ScAlN on GaN, which missed a second-hand value (Jin et al., 2020, as quoted by Lonergan et al., 2026) by 0.79 eV. Our DFT code gives the same barrier within 0.01, and the cause is unchecked. Scandium was left out of these rules after that was seen. The other nine missed by 0.07 on average, where their measured barriers average only 0.11 and none is over 0.25, so they miss the bar too. Of four barriers for electrons, two came out at about half the measured value, and one at over twice it. Larger barriers are unchecked, and the gaps weren't scored.", "properties": {"barrier for electrons": {"bar": "missed, with only four measured junctions against the six needed, which were 0.18 eV off on barriers that average 0.33", "least_change_taken_as_resolved": "0.35 eV"}, "barrier for holes": {"bar": "missed, with an error in a change of 0.25 eV, or 0.09 without one junction with scandium, where predicting no change has 0.17 and the bar is half of that", "least_change_taken_as_resolved": "0.35 eV"}}, "failed": {"barrier for holes, counting one junction with scandium, which was then left out of the family": "an error in a change of 0.25 eV, against a bar of 0.09 and 0.17 for predicting no change"}}, "limits": "The atoms are at rest and the interfaces abrupt. Each layer is taken as coherent and uniform, whether or not it could be grown so. This method's gaps are mostly too small, by up to about 0.3 eV in cubic III–V compounds, 0.5 in cubic II–VI ones and 0.9 in ZnO, so it can close a narrow gap that is really open. On this polar face the layers' polarisation gives them fields. The barriers are the steps at the interfaces, without those. An alloy's small cell can split its top valence bands without any strain, which lifts its valence edge. The small cell also mixes the valleys, so the conduction edge can lie 0.3 eV above the cell's lowest level, and is then uncertain by about 0.1. The line-up is the mean over two cuts of the alloy's cell, of which the first is shown.", "definition": "A barrier is the step in energy that a carrier meets in passing from the first layer into the second, as the mean of the superlattice's two interfaces. For electrons it is the second layer's conduction edge less the first's, and for holes the first layer's valence edge less the second's.", "barriers_eV": {"HSE06": {"electrons": 0.685, "holes": 0.454}, "HSE06 with spin–orbit coupling": {"electrons": 0.685, "holes": 0.454}}, "alignment_as_calculated": "of type I, with both carriers in the first layer", "fields_along_0001_in_the_superlattices_layers_MV_per_cm": [-3.0, 2.8], "first_layer": {"material": "Al0.3125Ga0.6875N", "cell": "one special quasirandom structure of 32 atoms", "unstrained_a_by_Vegards_law_A": 3.157, "mean_strain_in_plane_percent": -1.27, "strain_along_growth_axis_percent": 0.77, "mean_tensile_stress_in_plane_GPa": -5.9, "mean_bond_lengths_A": {"Al–N": 1.883, "Ga–N": 1.933}, "band_gap_eV": {"HSE06": 3.949, "HSE06 with spin–orbit coupling": 3.947}, "HSE06_valleys_above_conduction_edge_eV": {"Γ": [0.0], "U": [1.62, 1.62, 1.62], "K": [2.15], "M": [2.67, 2.66, 2.67]}, "r2SCAN_splitting_of_top_two_valence_bands_by_strain_and_the_cells_low_symmetry_eV": 0.012, "structure_before_relaxing": {"cell_A": [[6.234, 0.0, 0.0], [-3.117, 5.399, 0.0], [0.0, 0.0, 10.309]], "symbols": ["Al", "N", "Ga", "N", "Al", "N", "Ga", "N", "Al", "N", "Ga", "N", "Ga", "N", "Ga", "N", "Ga", "N", "Al", "N", "Ga", "N", "Ga", "N", "Al", "N", "Ga", "N", "Ga", "N", "Ga", "N"], "positions_A": [[-0.0, 1.8, 1.289], [-0.0, 1.8, 3.221], [1.558, 0.9, 3.866], [1.558, 0.9, 0.644], [-0.0, 1.8, 6.443], [-0.0, 1.8, 8.376], [1.558, 0.9, 9.02], [1.558, 0.9, 5.799], [-1.558, 4.499, 1.289], [-1.558, 4.499, 3.221], [-0.0, 3.599, 3.866], [-0.0, 3.599, 0.644], [-1.558, 4.499, 6.443], [-1.558, 4.499, 8.376], [-0.0, 3.599, 9.02], [-0.0, 3.599, 5.799], [3.117, 1.8, 1.289], [3.117, 1.8, 3.221], [4.676, 0.9, 3.866], [4.676, 0.9, 0.644], [3.117, 1.8, 6.443], [3.117, 1.8, 8.376], [4.676, 0.9, 9.02], [4.676, 0.9, 5.799], [1.558, 4.499, 1.289], [1.558, 4.499, 3.221], [3.117, 3.599, 3.866], [3.117, 3.599, 0.644], [1.558, 4.499, 6.443], [1.558, 4.499, 8.376], [3.117, 3.599, 9.02], [3.117, 3.599, 5.799]]}, "structure_after_relaxing": {"cell_A": [[6.234, 0.0, 0.0], [-3.117, 5.399, 0.0], [0.0, 0.0, 10.309]], "symbols": ["Al", "N", "Ga", "N", "Al", "N", "Ga", "N", "Al", "N", "Ga", "N", "Ga", "N", "Ga", "N", "Ga", "N", "Al", "N", "Ga", "N", "Ga", "N", "Al", "N", "Ga", "N", "Ga", "N", "Ga", "N"], "positions_A": [[-0.003, 1.799, 1.296], [-0.035, 1.78, 3.182], [1.549, 0.899, 3.86], [1.521, 0.884, 0.679], [-0.006, 1.798, 6.426], [-0.003, 1.802, 8.318], [1.548, 0.905, 9.033], [1.524, 0.918, 5.809], [-1.556, 4.5, 1.283], [-1.556, 4.502, 3.166], [0.0, 3.596, 3.849], [0.002, 3.595, 0.703], [-1.554, 4.498, 6.446], [-1.556, 4.497, 8.389], [0.002, 3.589, 9.047], [0.001, 3.56, 5.798], [3.119, 1.795, 1.301], [3.15, 1.778, 3.246], [4.684, 0.898, 3.852], [4.713, 0.881, 0.674], [3.125, 1.795, 6.433], [3.119, 1.799, 8.384], [4.685, 0.902, 9.035], [4.713, 0.918, 5.749], [1.556, 4.502, 1.295], [1.555, 4.541, 3.187], [3.116, 3.607, 3.849], [3.114, 3.637, 0.691], [1.556, 4.506, 6.435], [1.555, 4.499, 8.379], [3.115, 3.601, 9.048], [3.118, 3.602, 5.787]]}}, "second_layer": {"material": "Al0.8125Ga0.1875N", "cell": "one special quasirandom structure of 32 atoms", "unstrained_a_by_Vegards_law_A": 3.117, "mean_strain_in_plane_percent": 0.0, "strain_along_growth_axis_percent": 0.1, "mean_tensile_stress_in_plane_GPa": 0.2, "mean_bond_lengths_A": {"Al–N": 1.89, "Ga–N": 1.941}, "band_gap_eV": {"HSE06": 5.088, "HSE06 with spin–orbit coupling": 5.086}, "HSE06_valleys_above_conduction_edge_eV": {"Γ": [0.0], "U": [1.02, 1.01, 1.01], "K": [1.25], "M": [1.87, 1.83, 1.83]}, "r2SCAN_splitting_of_top_two_valence_bands_by_strain_and_the_cells_low_symmetry_eV": 0.054, "structure_before_relaxing": {"cell_A": [[6.234, 0.0, 0.0], [-3.117, 5.399, 0.0], [0.0, 0.0, 10.02]], "symbols": ["Al", "N", "Al", "N", "Al", "N", "Al", "N", "Al", "N", "Al", "N", "Al", "N", "Ga", "N", "Ga", "N", "Al", "N", "Al", "N", "Al", "N", "Ga", "N", "Al", "N", "Al", "N", "Al", "N"], "positions_A": [[-0.0, 1.8, 1.252], [-0.0, 1.8, 3.131], [1.558, 0.9, 3.758], [1.558, 0.9, 0.626], [-0.0, 1.8, 6.262], [-0.0, 1.8, 8.141], [1.558, 0.9, 8.768], [1.558, 0.9, 5.636], [-1.558, 4.499, 1.252], [-1.558, 4.499, 3.131], [-0.0, 3.599, 3.758], [-0.0, 3.599, 0.626], [-1.558, 4.499, 6.262], [-1.558, 4.499, 8.141], [-0.0, 3.599, 8.768], [-0.0, 3.599, 5.636], [3.117, 1.8, 1.252], [3.117, 1.8, 3.131], [4.676, 0.9, 3.758], [4.676, 0.9, 0.626], [3.117, 1.8, 6.262], [3.117, 1.8, 8.141], [4.676, 0.9, 8.768], [4.676, 0.9, 5.636], [1.558, 4.499, 1.252], [1.558, 4.499, 3.131], [3.117, 3.599, 3.758], [3.117, 3.599, 0.626], [1.558, 4.499, 6.262], [1.558, 4.499, 8.141], [3.117, 3.599, 8.768], [3.117, 3.599, 5.636]]}, "structure_after_relaxing": {"cell_A": [[6.234, 0.0, 0.0], [-3.117, 5.399, 0.0], [0.0, 0.0, 10.03]], "symbols": ["Al", "N", "Al", "N", "Al", "N", "Al", "N", "Al", "N", "Al", "N", "Al", "N", "Ga", "N", "Ga", "N", "Al", "N", "Al", "N", "Al", "N", "Ga", "N", "Al", "N", "Al", "N", "Al", "N"], "positions_A": [[0.002, 1.794, 1.252], [-0.001, 1.796, 3.155], [1.555, 0.898, 3.758], [1.524, 0.88, 0.624], [0.001, 1.798, 6.245], [0.003, 1.761, 8.132], [1.556, 0.898, 8.751], [1.558, 0.9, 5.652], [-1.563, 4.503, 1.252], [-1.562, 4.5, 3.155], [-0.006, 3.596, 3.755], [-0.032, 3.58, 0.683], [-1.559, 4.501, 6.245], [-1.59, 4.521, 8.132], [-0.003, 3.598, 8.757], [-0.003, 3.597, 5.656], [3.118, 1.8, 1.244], [3.118, 1.8, 3.204], [4.679, 0.904, 3.771], [4.711, 0.92, 0.6], [3.115, 1.798, 6.253], [3.113, 1.797, 8.158], [4.677, 0.901, 8.737], [4.675, 0.903, 5.663], [1.567, 4.504, 1.258], [1.562, 4.501, 3.215], [3.123, 3.6, 3.771], [3.152, 3.62, 0.6], [1.558, 4.499, 6.241], [1.589, 4.516, 8.136], [3.119, 3.6, 8.737], [3.119, 3.597, 5.663]]}}, "superlattice_before_relaxing": {"cell_A": [[6.234, 0.0, 0.0], [-3.117, 5.399, 0.0], [0.0, 0.0, 30.508]], "symbols": ["Al", "N", "Ga", "N", "Al", "N", "Ga", "N", "Al", "N", "Ga", "N", "Ga", "N", "Ga", "N", "Ga", "N", "Al", "N", "Ga", "N", "Ga", "N", "Al", "N", "Ga", "N", "Ga", "N", "Ga", "N", "Al", "N", "Ga", "N", "Al", "N", "Ga", "N", "Ga", "N", "Al", "N", "Al", "N", "Ga", "N", "Al", "N", "Al", "N", "Al", "N", "Al", "N", "Al", "N", "Al", "N", "Al", "N", "Ga", "N", "Ga", "N", "Al", "N", "Al", "N", "Al", "N", "Ga", "N", "Al", "N", "Al", "N", "Al", "N", "Al", "N", "Al", "N", "Al", "N", "Al", "N", "Ga", "N", "Al", "N", "Ga", "N", "Al", "N"], "positions_A": [[-0.003, 1.799, 1.296], [-0.035, 1.78, 3.182], [1.549, 0.899, 3.86], [1.521, 0.884, 0.679], [-0.006, 1.798, 6.426], [-0.003, 1.802, 8.318], [1.548, 0.905, 9.033], [1.524, 0.918, 5.809], [-1.556, 4.5, 1.283], [-1.556, 4.502, 3.166], [0.0, 3.596, 3.849], [0.002, 3.595, 0.703], [-1.554, 4.498, 6.446], [-1.556, 4.497, 8.389], [0.002, 3.589, 9.047], [0.001, 3.56, 5.798], [3.119, 1.795, 1.301], [3.15, 1.778, 3.246], [4.684, 0.898, 3.852], [4.713, 0.881, 0.674], [3.125, 1.795, 6.433], [3.119, 1.799, 8.384], [4.685, 0.902, 9.035], [4.713, 0.918, 5.749], [1.556, 4.502, 1.295], [1.555, 4.541, 3.187], [3.116, 3.607, 3.849], [3.114, 3.637, 0.691], [1.556, 4.506, 6.435], [1.555, 4.499, 8.379], [3.115, 3.601, 9.048], [3.118, 3.602, 5.787], [-0.003, 1.799, 11.605], [-0.035, 1.78, 13.491], [1.549, 0.899, 14.169], [1.521, 0.884, 10.987], [-1.556, 4.5, 11.592], [-1.556, 4.502, 13.475], [0.0, 3.596, 14.157], [0.002, 3.595, 11.012], [3.119, 1.795, 11.61], [3.15, 1.778, 13.555], [4.684, 0.898, 14.161], [4.713, 0.881, 10.982], [1.556, 4.502, 11.604], [1.555, 4.541, 13.496], [3.116, 3.607, 14.157], [3.114, 3.637, 10.999], [0.002, 1.794, 16.714], [-0.001, 1.796, 18.618], [1.555, 0.898, 19.221], [1.524, 0.88, 16.087], [0.001, 1.798, 21.707], [0.003, 1.761, 23.595], [1.556, 0.898, 24.214], [1.558, 0.9, 21.115], [-1.563, 4.503, 16.714], [-1.562, 4.5, 18.618], [-0.006, 3.596, 19.218], [-0.032, 3.58, 16.145], [-1.559, 4.501, 21.707], [-1.59, 4.521, 23.595], [-0.003, 3.598, 24.219], [-0.003, 3.597, 21.119], [3.118, 1.8, 16.707], [3.118, 1.8, 18.667], [4.679, 0.904, 19.234], [4.711, 0.92, 16.063], [3.115, 1.798, 21.716], [3.113, 1.797, 23.621], [4.677, 0.901, 24.2], [4.675, 0.903, 21.126], [1.567, 4.504, 16.721], [1.562, 4.501, 18.678], [3.123, 3.6, 19.234], [3.152, 3.62, 16.063], [1.558, 4.499, 21.704], [1.589, 4.516, 23.599], [3.119, 3.6, 24.2], [3.119, 3.597, 21.126], [0.002, 1.794, 26.745], [-0.001, 1.796, 28.648], [1.555, 0.898, 29.251], [1.524, 0.88, 26.117], [-1.563, 4.503, 26.745], [-1.562, 4.5, 28.648], [-0.006, 3.596, 29.248], [-0.032, 3.58, 26.176], [3.118, 1.8, 26.737], [3.118, 1.8, 28.697], [4.679, 0.904, 29.264], [4.711, 0.92, 26.093], [1.567, 4.504, 26.751], [1.562, 4.501, 28.708], [3.123, 3.6, 29.264], [3.152, 3.62, 26.093]]}, "superlattice_after_relaxing": {"cell_A": [[6.234, 0.0, 0.0], [-3.117, 5.399, 0.0], [0.0, 0.0, 30.508]], "symbols": ["Al", "N", "Ga", "N", "Al", "N", "Ga", "N", "Al", "N", "Ga", "N", "Ga", "N", "Ga", "N", "Ga", "N", "Al", "N", "Ga", "N", "Ga", "N", "Al", "N", "Ga", "N", "Ga", "N", "Ga", "N", "Al", "N", "Ga", "N", "Al", "N", "Ga", "N", "Ga", "N", "Al", "N", "Al", "N", "Ga", "N", "Al", "N", "Al", "N", "Al", "N", "Al", "N", "Al", "N", "Al", "N", "Al", "N", "Ga", "N", "Ga", "N", "Al", "N", "Al", "N", "Al", "N", "Ga", "N", "Al", "N", "Al", "N", "Al", "N", "Al", "N", "Al", "N", "Al", "N", "Al", "N", "Ga", "N", "Al", "N", "Ga", "N", "Al", "N"], "positions_A": [[-0.001, 1.799, 1.275], [-0.034, 1.78, 3.167], [1.549, 0.899, 3.844], [1.523, 0.881, 0.656], [-0.006, 1.798, 6.411], [-0.004, 1.802, 8.309], [1.547, 0.906, 9.019], [1.524, 0.918, 5.799], [-1.555, 4.499, 1.269], [-1.555, 4.502, 3.155], [0.001, 3.596, 3.83], [-0.0, 3.596, 0.672], [-1.554, 4.498, 6.433], [-1.557, 4.497, 8.383], [0.002, 3.589, 9.032], [0.001, 3.56, 5.788], [3.119, 1.795, 1.286], [3.15, 1.778, 3.235], [4.686, 0.898, 3.831], [4.713, 0.882, 0.656], [3.126, 1.794, 6.415], [3.119, 1.799, 8.375], [4.684, 0.903, 9.025], [4.715, 0.919, 5.735], [1.556, 4.502, 1.272], [1.555, 4.54, 3.172], [3.116, 3.608, 3.829], [3.119, 3.638, 0.667], [1.557, 4.507, 6.418], [1.555, 4.501, 8.369], [3.113, 3.601, 9.034], [3.119, 3.603, 5.775], [-0.003, 1.8, 11.596], [-0.035, 1.781, 13.489], [1.546, 0.895, 14.162], [1.519, 0.885, 10.981], [-1.558, 4.5, 11.576], [-1.557, 4.502, 13.462], [-0.005, 3.598, 14.149], [0.001, 3.595, 11.005], [3.116, 1.796, 11.601], [3.146, 1.778, 13.554], [4.683, 0.898, 14.146], [4.711, 0.881, 10.981], [1.554, 4.501, 11.594], [1.553, 4.539, 13.494], [3.117, 3.609, 14.149], [3.112, 3.637, 10.993], [-0.004, 1.798, 16.717], [-0.003, 1.799, 18.619], [1.554, 0.898, 19.229], [1.523, 0.878, 16.122], [0.002, 1.797, 21.723], [0.003, 1.761, 23.606], [1.557, 0.898, 24.23], [1.558, 0.9, 21.12], [-1.555, 4.5, 16.729], [-1.558, 4.498, 18.626], [-0.005, 3.595, 19.235], [-0.035, 3.58, 16.116], [-1.56, 4.502, 21.721], [-1.591, 4.52, 23.605], [-0.003, 3.597, 24.239], [-0.002, 3.597, 21.13], [3.125, 1.796, 16.715], [3.121, 1.799, 18.671], [4.68, 0.904, 19.246], [4.715, 0.918, 16.042], [3.115, 1.798, 21.728], [3.114, 1.797, 23.63], [4.677, 0.901, 24.218], [4.676, 0.902, 21.134], [1.558, 4.506, 16.723], [1.559, 4.502, 18.679], [3.122, 3.6, 19.242], [3.153, 3.624, 16.098], [1.56, 4.499, 21.72], [1.59, 4.516, 23.611], [3.119, 3.599, 24.218], [3.119, 3.597, 21.131], [0.002, 1.794, 26.763], [0.0, 1.798, 28.661], [1.551, 0.896, 29.276], [1.525, 0.88, 26.13], [-1.562, 4.503, 26.765], [-1.56, 4.499, 28.665], [-0.005, 3.595, 29.277], [-0.033, 3.58, 26.189], [3.118, 1.8, 26.764], [3.118, 1.8, 28.723], [4.684, 0.901, 29.284], [4.711, 0.92, 26.107], [1.567, 4.502, 26.77], [1.56, 4.499, 28.722], [3.122, 3.604, 29.29], [3.154, 3.619, 26.107]]}, "run_times": ["r²SCAN+rVV10 relaxation of a strained layer in VASP, 2 runs (32 atoms): 763 to 816 s each on 16 vCPUs (AMD EPYC, Intel Xeon).", "r²SCAN and HSE06 levels of a strained layer in VASP, 2 runs (32 atoms): 1,240 to 2,342 s each on 16 vCPUs (AMD EPYC).", "r²SCAN levels of a strained layer, without and with spin–orbit coupling, in VASP, 2 runs (32 atoms): 383 to 751 s each on 16 vCPUs (AMD EPYC, Intel Xeon).", "r²SCAN relaxation of the superlattice in VASP, 2 runs (96 atoms): 696 to 807 s each on 60 vCPUs (Intel Xeon)."]}